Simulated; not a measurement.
{"formula": "CsLi3(NO3)4", "space_group": "R32", "property": "electric field gradients and quadrupole couplings", "method": {"name": "r²SCAN", "program": "dft", "known_error": "In our tests on 74 crystals, 83 quadrupole couplings of various elements lay typically 10% from the measured ones, and within 25% four times in five, though small ones can be far off."}, "notes": ["The gradients are for atoms at rest. Vzz is the tensor's principal value of largest size. A coupling is the size of eQVzz/h, for the isotope's tabulated quadrupole moment Q (Stone, IAEA, INDC(NDS)-0833, 2021). A site's number counts its element's sites in the structure's order.", "The remaining notes are on the crystal's structure and ground state.", "The gap in r²SCAN is typically 20 to 30% too narrow, by our tests."], "caution": "Some of these results are doubtful; see the notes after them.", "values": {"sites": {"Cs": {"Vzz_1e21_V_per_m2": -11.8, "asymmetry": 0.0, "isotope": "133Cs", "quadrupole_coupling_size_MHz": 0.98, "highest_NQR_line_MHz": 0.21}, "Li": {"Vzz_1e21_V_per_m2": 0.06, "asymmetry": 0.11, "isotope": "7Li", "quadrupole_coupling_size_MHz": 0.058, "highest_NQR_line_MHz": 0.029}, "N1": {"Vzz_1e21_V_per_m2": -0.32, "asymmetry": 0.0, "Vzz_axis": "along c", "isotope": "14N", "quadrupole_coupling_size_MHz": 0.157, "highest_NQR_line_MHz": 0.118}, "N2": {"Vzz_1e21_V_per_m2": -0.69, "asymmetry": 0.17, "Vzz_axis": "at 85° to its shortest bond (to O)", "isotope": "14N", "quadrupole_coupling_size_MHz": 0.339, "highest_NQR_line_MHz": 0.269}, "O1": {"Vzz_1e21_V_per_m2": 22.2, "asymmetry": 0.77, "isotope": "17O", "quadrupole_coupling_size_MHz": 13.7, "highest_NQR_line_MHz": 3.78}, "O2": {"Vzz_1e21_V_per_m2": 21.9, "asymmetry": 0.9, "isotope": "17O", "quadrupole_coupling_size_MHz": 13.6, "highest_NQR_line_MHz": 3.65}, "O3": {"Vzz_1e21_V_per_m2": 21.6, "asymmetry": 0.93, "isotope": "17O", "quadrupole_coupling_size_MHz": 13.4, "highest_NQR_line_MHz": 3.58}}}, "structure": {"cell": {"a": 9.772, "c": 8.892}, "sites": [["Cs", "3a", 0, 0, 0], ["Li", "9d", 0.5363, 0, 0], ["N", "3b", 0, 0, 0.5], ["N", "9e", 0.4611, 0, 0.5], ["O", "9e", 0.5909, 0, 0.5], ["O", "9e", 0.8716, 0, 0.5], ["O", "18f", 0.0087, 0.2194, 0.7772]], "relaxed_in": "r²SCAN", "starting_structure": "a calculated one from the Alexandria database"}, "ground_state": {"method": "r²SCAN", "program": "dft", "energy_above_hull_meV_per_atom": 70, "magnetic_order": "none"}, "notes_on_the_results": {"notes": ["By Löwdin's projections, N1's p orbital along the axis of Vzz holds 1.15 electrons, and the two across it 0.98 each on average; N2's p orbital along the axis of Vzz holds 1.16 electrons, and the two across it 0.98 each on average. These counts move charge from anions to cations, so they compare only between sites with like neighbours, and to about 0.03 electron. In our tests an imbalance of under 0.2 electron followed the gradient poorly.", "Where the asymmetry is near 1, Vzz's sign and axis say little."]}, "run_times": {"this_property": ["r²SCAN single point with electric field gradients (20 atoms, 160 k-points): 19 s on 4 vCPUs (Intel Xeon).", "r²SCAN single point (20 atoms, 160 k-points): 29 s on 4 vCPUs (Intel Xeon).", "Together these used 3.2 vCPU-minutes."]}}